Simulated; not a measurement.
{"formula": "EuTiO3Cl", "space_group": "C2/m", "property": "infrared spectrum", "method": {"name": "r²SCAN, from the harmonic vibrations at Γ and the Born charges, with those charges from Berry phases, and with the electronic permittivity in HSE06", "program": "dft", "known_error": "In our tests of r²SCAN on 200 measured infrared and Raman lines of 41 crystals, half of the frequencies were within 1.6% and nine in ten within 7%, soft ones worst, but no intensity was compared with a measurement; none of those tests was on a magnet."}, "notes": ["In our tests HSE06's electronic permittivity was 5% below the measured one in MnO, but 20 and 51% above it in two compounds of Eu.", "By symmetry, the optical modes are 12Ag + 6Bg, seen in Raman spectra alone; and 5Au + 10Bu, seen in infrared spectra alone.", "Only a few kinds of bond are examined in naming a mode's motion, so it may also stretch others.", "The lines are at their harmonic, transverse frequencies. Stability away from Γ wasn't calculated. Intensities are areas, averaged over directions and for a mole of the formula as it's written. A relative one has the largest as 100, and is null where symmetry forbids the line. Brackets give the direction of the field that is absorbed. Only the main shares of the kinetic energy are given.", "The remaining notes are on the crystal's structure and ground state.", "r²SCAN puts Eu's filled 4f levels too high, which narrows the gap of a compound of divalent Eu or closes it, and its volume can be 5% too small. It also binds trivalent Eu too weakly, by about 0.6 eV for each Eu atom beyond its usual error, in our test against measurement.", "Beside the open 4f shell of trivalent Ce, Eu or Yb, the gap in r²SCAN usually opens at the 4f levels, and was 4 to 8 times too narrow in our tests on five oxides.", "r²SCAN can choose the wrong magnetic order, or give one to a crystal that really has none."], "caution": "Some of these results are doubtful; see the notes after them.", "structure": {"cell": {"a": 9.778, "b": 3.904, "c": 10.104, "beta": 106.62}, "sites": [["Eu", "4i", 0.2209, 0, 0.2043], ["Ti", "4i", 0.3803, 0, 0.5658], ["O", "4i", 0.168, 0, 0.4389], ["O", "4i", 0.3521, 0, 0.7411], ["O", "4i", 0.4233, 0, 0.3794], ["Cl", "4i", 0.112, 0, 0.9017]], "relaxed_in": "r²SCAN", "starting_structure": "a calculated one from the Materials Project"}, "values": {"infrared_active_lines": 15, "strongest_line_cm-1": 326, "its_intensity_km_per_mol": 1272, "total_intensity_km_per_mol": 7046, "highest_polar_longitudinal_frequency_cm-1": 796, "lines": [{"frequency_cm-1": 80, "symmetry": "Bg", "relative_intensity": null, "raman_active": true, "kinetic_energy": "Eu 72%"}, {"frequency_cm-1": 84, "symmetry": "Ag", "relative_intensity": null, "raman_active": true, "kinetic_energy": "Eu 89%"}, {"frequency_cm-1": 95, "symmetry": "Bg", "relative_intensity": null, "raman_active": true, "kinetic_energy": "Ti 79%"}, {"frequency_cm-1": 101, "symmetry": "Au (∥ b)", "relative_intensity": 24, "raman_active": false, "kinetic_energy": "Ti 73%, Eu 15%"}, {"frequency_cm-1": 134, "symmetry": "Bu (⊥ b)", "relative_intensity": 7, "raman_active": false, "kinetic_energy": "Cl 50%, O 21%, Ti 19%"}, {"frequency_cm-1": 136, "symmetry": "Au (∥ b)", "relative_intensity": 0, "raman_active": false, "kinetic_energy": "Cl 79%, Eu 19%"}, {"frequency_cm-1": 144, "symmetry": "Ag", "relative_intensity": null, "raman_active": true, "kinetic_energy": "Eu 95%"}, {"frequency_cm-1": 148, "symmetry": "Bg", "relative_intensity": null, "raman_active": true, "kinetic_energy": "Cl 87%"}, {"frequency_cm-1": 163, "symmetry": "Bu (⊥ b)", "relative_intensity": 4, "raman_active": false, "kinetic_energy": "Cl 54%, Ti 17%, Eu 16%"}, {"frequency_cm-1": 171, "symmetry": "Bu (⊥ b)", "relative_intensity": 20, "raman_active": false, "kinetic_energy": "Cl 62%, Eu 31%"}, {"frequency_cm-1": 188, "symmetry": "Ag", "relative_intensity": null, "raman_active": true, "kinetic_energy": "Cl 83%"}, {"frequency_cm-1": 189, "symmetry": "Bg", "relative_intensity": null, "raman_active": true, "kinetic_energy": "O 90%"}, {"frequency_cm-1": 189, "symmetry": "Bu (⊥ b)", "relative_intensity": 13, "raman_active": false, "kinetic_energy": "O 38%, Eu 30%, Ti 28%"}, {"frequency_cm-1": 192, "symmetry": "Ag", "relative_intensity": null, "raman_active": true, "kinetic_energy": "Cl 63%, O 20%"}, {"frequency_cm-1": 219, "symmetry": "Ag", "relative_intensity": null, "raman_active": true, "kinetic_energy": "Cl 43%, Ti 33%, O 18%"}, {"frequency_cm-1": 235, "symmetry": "Au (∥ b)", "relative_intensity": 98, "raman_active": false, "kinetic_energy": "O 84%"}, {"frequency_cm-1": 290, "symmetry": "Ag", "relative_intensity": null, "raman_active": true, "kinetic_energy": "O 81%"}, {"frequency_cm-1": 293, "symmetry": "Bu (⊥ b)", "relative_intensity": 22, "raman_active": false, "kinetic_energy": "O 80%"}, {"frequency_cm-1": 311, "symmetry": "Ag", "relative_intensity": null, "raman_active": true, "kinetic_energy": "O 58%, Ti 40%"}, {"frequency_cm-1": 319, "symmetry": "Bu (⊥ b)", "relative_intensity": 51, "raman_active": false, "kinetic_energy": "O 73%, Ti 26%", "motion": "stretches Ti–O"}, {"frequency_cm-1": 326, "symmetry": "Au (∥ b)", "relative_intensity": 100, "raman_active": false, "kinetic_energy": "O 96%", "motion": "stretches Ti–O"}, {"frequency_cm-1": 389, "symmetry": "Ag", "relative_intensity": null, "raman_active": true, "kinetic_energy": "O 60%, Ti 39%", "motion": "stretches Ti–O"}, {"frequency_cm-1": 394, "symmetry": "Bu (⊥ b)", "relative_intensity": 17, "raman_active": false, "kinetic_energy": "O 89%"}, {"frequency_cm-1": 428, "symmetry": "Bg", "relative_intensity": null, "raman_active": true, "kinetic_energy": "O 95%"}, {"frequency_cm-1": 464, "symmetry": "Ag", "relative_intensity": null, "raman_active": true, "kinetic_energy": "O 78%, Ti 21%"}, {"frequency_cm-1": 472, "symmetry": "Ag", "relative_intensity": null, "raman_active": true, "kinetic_energy": "O 95%", "motion": "stretches Ti–O"}, {"frequency_cm-1": 504, "symmetry": "Au (∥ b)", "relative_intensity": 11, "raman_active": false, "kinetic_energy": "O 98%"}, {"frequency_cm-1": 538, "symmetry": "Bu (⊥ b)", "relative_intensity": 87, "raman_active": false, "kinetic_energy": "O 93%", "motion": "stretches Ti–O"}, {"frequency_cm-1": 556, "symmetry": "Bu (⊥ b)", "relative_intensity": 51, "raman_active": false, "kinetic_energy": "O 63%, Ti 35%", "motion": "stretches Ti–O"}, {"frequency_cm-1": 569, "symmetry": "Bg", "relative_intensity": null, "raman_active": true, "kinetic_energy": "O 100%", "motion": "stretches Ti–O"}, {"frequency_cm-1": 603, "symmetry": "Ag", "relative_intensity": null, "raman_active": true, "kinetic_energy": "O 80%, Ti 20%", "motion": "stretches Ti–O"}, {"frequency_cm-1": 700, "symmetry": "Bu (⊥ b)", "relative_intensity": 48, "raman_active": false, "kinetic_energy": "O 90%", "motion": "stretches Ti–O"}, {"frequency_cm-1": 732, "symmetry": "Ag", "relative_intensity": null, "raman_active": true, "kinetic_energy": "O 95%", "motion": "stretches Ti–O"}]}, "ground_state": {"method": "r²SCAN", "program": "dft", "energy_above_hull_meV_per_atom": 0, "magnetic_order": "ferromagnetic", "kind_of_order_is_decided_in_this_method": false}, "notes_on_the_results": {"notes": ["The second strongest line, at 235 cm⁻¹, is 98% as strong as the strongest, so a small error could make them change places.", "The Born charges, as means over directions and each element's atoms, are 4.10 for Eu, 5.22 for Ti, −2.66 for O and −1.34 for Cl. A line's dipole needn't follow from the mean Born charges, since their principal values run from 3.79 to 6.31 for Ti, from −4.53 to −1.04 for O and from −1.73 to −0.97 for Cl.", "The remaining notes are on the crystal's structure and ground state.", "Its Eu has a moment of about 6 μB, which marks it as trivalent, or nearly so. The real trivalent ion has no moment in its ground state, since its orbital moment, which is left out here, cancels its spin. r²SCAN also puts its one empty majority-spin 4f level at or just above the Fermi level, which closes any real gap or makes it far too narrow.", "The magnetic order is undecided, since the lowest states are too close to rank with confidence.", "The gap depends on the order: in r²SCAN and on the same k-points, another state, with opposed spins and no net moment, has a gap that is 0.06 eV wider."]}, "run_times": {"this_property": ["r²SCAN finite-difference Γ-point phonons with their ground state (12 atoms, 200 k-points, spin-polarised): 9.9 min on 16 vCPUs (Intel Xeon).", "r²SCAN single point with Berry-phase polarisation, 25 runs (12 atoms, 10×10×10 k-mesh, spin-polarised): 50 s to 5.7 min each on 16 vCPUs, summing to 68 min.", "HSE06 single point (12 atoms, 48 k-points, spin-polarised): 68 s on 16 vCPUs (Intel Xeon).", "HSE06 DFPT permittivity and Born charges with their ground state (12 atoms, 48 k-points, further k-points of its own for the field's response, spin-polarised): 18 min on 32 vCPUs (Intel Xeon).", "Together these used 31 vCPU-hours."]}}